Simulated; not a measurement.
{"formula": "Rb2Ni2PuS4", "space_group": "C2/m", "property": "orbital make-up of the electronic states", "method": {"name": "r²SCAN, with Löwdin's projections of the states", "program": "our DFT code", "known_error": "In our tests on 61 crystals, our DFT code and VASP agreed within 0.05 eV on a centre and 1 point on a share nine times in ten, but another choice of orbitals often changes a share by 10 to 60% of itself, and typically moves a centre by 0.1 eV, or by 0.3 for an early metal's d and 0.7 for a metal's p."}, "notes": ["Our DFT code projects the states on free atoms' orbitals, made orthogonal by Löwdin's method, and our own script averages over energy, so counts and shares are approximate.", "A shell's centre is the mean energy of the middle 80% of its filled states, over all its element's atoms, and its marks are the means around their 10% and 90% points. Its count includes its share of the bonds, so a formally empty shell has one too.", "Energies are from the Fermi level, and states are counted down to −12 eV, or −17 for Rb 4p, Pu 6d and S 3p. A shell may have gaps between its marks, so its centre is a mean and needn't be a level. Weight in a distant band can pull a mark far out, and the centre too.", "In reality the 5f states of Pu are much changed by spin–orbit coupling and by correlation, which are left out, so their figures are only a rough guide.", "Densities of states are of both spins, and are converged to about 5%, except beside narrow peaks and in dips. Those at the Fermi level are averaged over about 0.1 eV, so beside a steep edge they take in its tail.", "The empty d shell of Rb isn't projected on, though those of Ca, Sr and Ba are. So the other atoms' figures take in part of that weight, and can read up to about a fifth higher than they would beside one of those three.", "The rest of the states lies in shells that aren't named, such as most elements' outer s, or in no orbital, as between the atoms. Most metals' empty p shells aren't projected on, so their neighbours' counts and shares take in part of that weight.", "The d shell of Pu is wide enough to take in part of the neighbours' states, so its weight in the filled states and at the Fermi level can be too high.", "These states are calculated without spin–orbit coupling, which would split Rb 4p.", "The remaining notes are on the crystal's structure and ground state.", "A partly filled 5f shell has several states in r²SCAN, and a calculation can end in one that is up to 0.1 eV per atom above the lowest, with another gap and another ranking of the magnetic orders. In our tests, r²SCAN's volumes for metals with moments on plutonium ran from 6% too small to 10% too large.", "The ground state's moments on plutonium are the spins alone, without the orbital moments that spin–orbit coupling brings. The real moments on plutonium, and their order, may be quite different, and in many such metals they vanish.", "DFT can miss strong correlation in the 5f bands of plutonium, so the real states at the Fermi level may be quite different.", "r²SCAN can give a metal moments that are too large, or that the real one lacks, and can choose the wrong order."], "caution": "The crystal's structure or ground state is in some doubt; see the notes after the results.", "structure": {"cell": {"a": 14.525, "b": 3.948, "c": 7.793, "beta": 109.54}, "sites": [["Rb", "4i", 0.1338, 0, 0.5543], ["Ni", "4i", 0.3154, 0, 0.0135], ["Pu", "2a", 0, 0, 0], ["S", "4i", 0.2002, 0, 0.1536], ["S", "4i", 0.472, 0, 0.2222]], "relaxed_in": "r²SCAN", "starting_structure": "a calculated one from the Alexandria database"}, "values": {"filled_shells": {"Rb 4p": {"electrons_per_atom": 6.0, "centre_eV": -12.01, "lower_mark_eV": -12.5, "upper_mark_eV": -11.8}, "Ni 3d": {"electrons_per_atom": 8.7, "centre_eV": -2.25, "lower_mark_eV": -4.4, "upper_mark_eV": -0.8}, "Pu 6d": {"electrons_per_atom": 2.3, "centre_eV": null, "lower_mark_eV": null, "upper_mark_eV": -1.5}, "Pu 5f": {"electrons_per_atom": 5.3, "centre_eV": -0.99, "lower_mark_eV": -2.4, "upper_mark_eV": -0.2}, "S 3p": {"electrons_per_atom": 4.8, "centre_eV": -3.65, "lower_mark_eV": -5.3, "upper_mark_eV": -1.4}}, "states_at_the_fermi_level_per_eV_per_atom": 0.39, "mean_states_per_eV_per_atom_in_ranges_from_the_fermi_level": {"−1.5 to 0 eV": 1.02, "−0.3 to 0 eV": 0.56, "0 to 0.3 eV": 0.38, "0 to 1.5 eV": 0.37}, "shares_at_the_fermi_level_percent": {"Pu 5f": 51, "Ni 3d": 34, "S 3p": 9, "Pu 6d": 3, "the rest": 3}, "states_at_the_fermi_level_per_eV_per_atom_of_its_element": {"Ni 3d": 0.59, "Pu 6d": 0.11, "Pu 5f": 1.78, "S 3p": 0.077}}, "ground_state": {"method": "r²SCAN", "program": "our DFT code", "energy_above_hull_meV_per_atom": 36, "magnetic_order": "ferrimagnetic", "kind_of_order_is_decided_in_this_method": false}, "notes_on_the_results": {"notes": ["Part of Pu 6d lies far down, among the s bands, which pull its lower mark down to −13.4 eV, and can pull its centre too, which comes out at −5.53 eV, so neither is given as a value.", "Within 1.5 eV of the Fermi level the density of states, per eV and atom and averaged over about 0.1 eV, is highest (1.93) at −1.35 eV. It stays above half of that from −1.58 to −0.98 eV, which reaches beyond those 1.5 eV. Unaveraged, it is under 0.002, as in a gap or a very light band, from about +1.28 to +1.48 eV.", "The remaining notes are on the crystal's structure and ground state.", "The magnetic order is undecided, since the lowest states are too close to rank with confidence.", "Spin–orbit coupling takes the ground state's density of states at the Fermi level from 0.39 to 0.47 per eV per atom."]}, "run_times": {"this_property": ["Our DFT code, r²SCAN single point with density of states (9 atoms, 405 k-points, 2,601-point k-mesh for the density of states, spin-polarised): 2.4 min on 16 vCPUs (Intel Xeon)."]}}